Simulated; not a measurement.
{"formula": "ScNiRhZn", "space_group": "F-43m", "property": "plasma frequency and Fermi velocity", "method": {"name": "r²SCAN", "program": "The DFT code and BoltzTraP2 26.3.1", "known_error": "In our tests on 28 metals, its plasma frequencies missed the measured ones by 13% in the median and were mostly too high, most of all in the magnets Fe and FeSn, at 1.7 and 2.6 times the measured."}, "notes": ["BoltzTraP2 interpolated the bands from 752 irreducible k-points. The sums over the Fermi surface are at 300 K, without spin–orbit coupling. The plasma frequency is Drude's, unscreened. All electrons are taken to have one mean free path λ, which isn't calculated. Correlations that make electrons heavier are left out."], "values": {"plasma_frequency_eV": 3.77, "rms_fermi_velocity_1e5_m_per_s": 3.72, "resistivity_times_mean_free_path_1e-16_ohm_m2": 15.2}, "structure": {"cell": {"a": 6.089}, "sites": [["Sc", "4a", 0, 0, 0], ["Ni", "4c", 0.25, 0.25, 0.25], ["Rh", "4d", 0.75, 0.75, 0.75], ["Zn", "4b", 0.5, 0.5, 0.5]], "relaxed_in": "r²SCAN", "starting_structure": "a calculated one from the Open Quantum Materials Database"}, "ground_state": {"method": "r²SCAN", "program": "dft", "energy_above_hull_meV_per_atom": 51, "magnetic_order": "none"}, "notes_on_the_results": {"notes": ["On their own k-mesh, these sums have 0.55 states per eV and atom at the Fermi level."]}, "run_times": {"this_property": ["r²SCAN single point with band energies, 7 runs (4 atoms, 9×9×9 k-mesh): from 6 s (bands at 120 k-points) to 16 s (bands at 752 k-points) on 4 vCPUs (AMD EPYC), summing to 73 s.", "BoltzTraP2, band interpolation and Boltzmann transport, 4 runs (4 atoms, 3 bands): from 7 s (56 irreducible k-points) to 11 s (752 irreducible k-points) on 4 vCPUs (AMD EPYC), summing to 36 s.", "Together these used 7.3 vCPU-minutes."]}}